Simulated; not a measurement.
{"formula": "Sr2Ag2Al", "space_group": "C2/m", "property": "plasma frequency and Fermi velocity", "method": {"name": "r²SCAN", "program": "The DFT code and BoltzTraP2 26.3.1", "known_error": "In our tests on 28 metals, its plasma frequencies missed the measured ones by 13% in the median and were mostly too high, most of all in the magnets Fe and FeSn, at 1.7 and 2.6 times the measured."}, "notes": ["BoltzTraP2 interpolated the bands from 1543 irreducible k-points. The sums over the Fermi surface are at 300 K, without spin–orbit coupling. The plasma frequency is Drude's, unscreened. All electrons are taken to have one mean free path λ, which isn't calculated. Correlations that make electrons heavier are left out."], "structure": {"cell": {"a": 11.926, "b": 4.667, "c": 11.455, "beta": 118.55}, "sites": [["Sr", "4i", 0.0027, 0, 0.3336], ["Sr", "4i", 0.1917, 0, 0.1156], ["Ag", "4i", 0.351, 0, 0.44], ["Ag", "4i", 0.5021, 0, 0.1258], ["Al", "4i", 0.2728, 0, 0.6282]], "relaxed_in": "r²SCAN", "starting_structure": "a calculated one from the Alexandria database"}, "values": {"plasma_frequency_eV": 2.96, "rms_fermi_velocity_1e5_m_per_s": 3.97, "resistivity_times_mean_free_path_1e-16_ohm_m2": 24.8, "lowest_plasma_frequency_eV": 2.23, "highest_plasma_frequency_eV": 3.36, "resistivity_times_mean_free_path_along_best_axis_1e-16_ohm_m2": 20.1, "resistivity_times_mean_free_path_along_worst_axis_1e-16_ohm_m2": 40.5}, "ground_state": {"method": "r²SCAN", "program": "dft", "energy_above_hull_meV_per_atom": 32, "magnetic_order": "none"}, "notes_on_the_results": {"notes": ["The plasma frequency is 3.36 eV along b, 3.16 at 3° from [101] and 2.23 along [10−1], with a root mean square of 2.96. On their own k-mesh, these sums have 0.60 states per eV and atom at the Fermi level.", "The resistivity times λ is 20.1 × 10⁻¹⁶ Ω m² along b, 21.5 at 5° from [101] and 40.5 at 2° from [10−1], with a harmonic mean of 24.8.", "The remaining notes are on the crystal's structure and ground state.", "Another structure of this formula, one from Alexandria in space group Immm, lies 26 meV per atom below the crystal."]}, "run_times": {"this_property": ["r²SCAN single point with band energies, 8 runs (10 atoms, 196 k-points): from 14 s (bands at 82 k-points) to 1.8 min (bands at 320 k-points) on 16 vCPUs, summing to 6.8 min.", "BoltzTraP2, band interpolation and Boltzmann transport, 4 runs (10 atoms, 7 bands): from 3 s (82 irreducible k-points) to 17 s (1,543 irreducible k-points) on 4 vCPUs (AMD EPYC), summing to 30 s.", "Together these used 1.8 vCPU-hours."]}}